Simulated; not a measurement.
{"formula": "Zn2Ge2AsP3", "space_group": "C2", "property": "surface energy and band edges", "of": {"face": "(0 0 1)", "termination": "half a plane of As, with Zn at 0.64 Å beneath it as cut"}, "method": {"name": "r²SCAN on a slab, with HSE06 for the band edges that are marked so", "program": "dft", "known_error": "In our tests on ten faces, ionisation energies were on average 0.4 eV off in HSE06 and 0.8 in r²SCAN, and up to 1.1 and 1.7 too low (MgO), and seven faces' affinities 0.3 and 0.4 eV off on average, and up to 0.9 and 1.2; the surface energy is untested."}, "notes": ["The band edges are the crystal's own, and leave out the face's states in the gap.", "The cut leaves half of one plane on each side, and a face that ends in a whole plane can have very different values.", "The cut breaks 6.0 Zn–P (2.37 Å), 3.0 Ge–As (2.42 Å) and 3.0 Zn–As (2.44 Å) bonds per nm², for the two new faces together.", "The slab is bare and stoichiometric. A learned potential (PET-OMat) chose its cut and starting positions, from which r²SCAN relaxed it, with its middle held. A reconstruction may have been missed.", "The remaining notes are on the crystal's structure and ground state.", "The gap in r²SCAN is typically 20 to 30% too narrow, by our tests."], "caution": "Some of these results are doubtful; see the notes after them.", "values": {"surface_energy_J_per_m2": 0.92, "ionisation_energy_eV": 4.79, "electron_affinity_eV": 3.44, "ionisation_energy_hse06_eV": 4.98, "electron_affinity_hse06_eV": 3.18, "gap_at_face_eV": 0.89, "empty_surface_states_below_conduction_bottom_eV": 0.46, "tensile_surface_stress_averaged_over_directions_N_per_m": 2.7, "outer_atoms_move_out_from_slab_middle_A": {"As": -0.2}}, "structure": {"cell": {"a": 12.142, "b": 5.493, "c": 5.511, "beta": 116.76}, "sites": [["Zn", "4c", 0.1291, 0, 0.8699], ["Ge", "4c", 0.1263, 0.5134, 0.381], ["As", "2a", 0, 0.2564, 0], ["P", "2b", 0, 0.7553, 0.5], ["P", "4c", 0.2501, 0.2594, 0.7441]], "relaxed_in": "r²SCAN", "starting_structure": "a calculated one from the Open Quantum Materials Database", "slab": {"atoms": 80, "thickness_A": 24.6, "surface_cell": {"a": 5.49, "b": 12.14, "gamma": 90.0}}}, "ground_state": {"method": "r²SCAN", "program": "dft", "energy_above_hull_meV_per_atom": 4, "magnetic_order": "none"}, "notes_on_the_results": {"notes": ["Relaxing forms new As–P bonds of 2.48 Å.", "It moves Zn atoms by up to 1.2 Å, so the values are of a face that has rearranged, and may no longer end as it was cut.", "Another cut of this face gives 1.02 J/m², as the mean of its two sides.", "Another cut of this face gives 0.91 J/m², as the mean of its two sides."]}, "run_times": {"this_property": ["The learned potential PET-OMat, first guess at the structure, which DFT may not use (8 atoms): 8 s on 4 vCPUs (Intel Xeon).", "The learned potential PET-OMat, screening and relaxations of candidate slabs, 3 runs (at most 128 atoms): from 65 s (1 face) to 4.4 min (15 faces) on 16 vCPUs (AMD EPYC), summing to 6.6 min.", "r²SCAN single point, 33 runs: from 16 s (48 atoms, 6 k-points, cell with vacuum) to 9.6 min (80 atoms, 54 k-points, cell with vacuum) on 16 vCPUs (Intel Xeon), summing to 52 min.", "r²SCAN single point, 14 runs: from 10 s (8 atoms, 80 k-points) to 2.8 min (48 atoms, 18 k-points, cell with vacuum) on 4 vCPUs (Intel Xeon), summing to 11 min.", "r²SCAN relaxation in a fixed cell, 4 runs (cell with vacuum): from 65 s (24 atoms, 9 k-points, 5 steps) to 3.5 min (48 atoms, 6 k-points, 7 steps) on 4 vCPUs, summing to 6.8 min.", "r²SCAN relaxation in a fixed cell, 11 runs (cell with vacuum): from 30 s (24 atoms, 9 k-points, 7 steps) to 3.8 min (80 atoms, 12 k-points, 7 steps) on 16 vCPUs (Intel Xeon), summing to 19 min.", "r²SCAN single point with band energies, 6 runs (cell with vacuum): from 99 s (40 atoms, 25 k-points, bands at 20 k-points) to 6.0 min (64 atoms, 18 k-points, bands at 22 k-points) on 16 vCPUs (Intel Xeon), summing to 20 min.", "r²SCAN single point with band energies, 2 runs (8 atoms, bands at 1 k-point): 9 s (50 k-points) and 14 s (5×5×5 k-mesh) on 4 vCPUs (Intel Xeon).", "HSE06 single point with band energies (8 atoms, 5×5×5 k-mesh, bands at 4 k-points): 49 s on 16 vCPUs (Intel Xeon).", "HSE06 single point, 7 runs (cell with vacuum): from 82 s (24 atoms, 9 k-points) to 7.5 min (48 atoms, 6 k-points) on 16 vCPUs (Intel Xeon), summing to 23 min.", "Together these used 33 vCPU-hours.", "These runs were for 8 cuts of its faces together."]}}